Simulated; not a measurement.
{"formula": "Ta2Sb2S7", "space_group": "Imm2", "property": "point defect", "of": {"defect": "S vacancy", "site": ["S", "4d", 0, 0.3072, 0.1767]}, "method": {"name": "r²SCAN+rVV10 supercell at one k-point, searched from several starting structures in PBEsol, corrected for its size, and set against HSE06's band edges", "program": "VASP 6.6.1, with our DFT code for the band edges and the permittivity, and pydefect 0.10.1 for the correction", "known_error": "Seven anion vacancies' levels were 0.6 eV from measured ones on average; formation energies were 0.5 eV off for Schottky and Frenkel pairs, nearly all in halides, and a like calculation of neutral oxygen vacancies was 0.8 eV off."}, "notes": ["Charges from +2 to −2 were calculated, in a supercell of 55 atoms whose images lie 12.2 Å apart. There, at one mean-value k-point, away from Γ, VASP relaxed 13 defect structures with PBEsol, and then, with r²SCAN+rVV10, the best at each charge that the defect held. A relaxation stops, often at its first step in the second functional, once it is predicted to gain under 4 meV more in the first or 8 meV in the second, and that gain is counted. One that runs out of steps may have up to 50 meV left. The size correction (after Kumagai and Oba) uses a static permittivity of 10 to 81 by axis. Of three sites it is on the one that is lowest at a charge of 0, by 1.95 and 2.07 eV in PBEsol. Its other charges were started only there, and on another site its levels may differ. Of the four sites that S has, only three were calculated."], "caution": "Some of these results are doubtful; see the notes after them.", "structure": {"cell": {"a": 3.467, "b": 13.276, "c": 12.176}, "sites": [["Ta", "2a", 0, 0, 0], ["Ta", "2b", 0, 0.5, 0.2583], ["Sb", "4d", 0, 0.2009, 0.5314], ["S", "2a", 0, 0, 0.6011], ["S", "4d", 0, 0.1147, 0.8477], ["S", "4d", 0, 0.3072, 0.1767], ["S", "4d", 0, 0.3909, 0.5844]], "relaxed_in": "r²SCAN+rVV10", "starting_structure": "a calculated one from the Alexandria database"}, "values": {"host_band_gap_eV": 0.65, "stable_charges": [0, -2], "further_charges_may_be_stable": true, "transition_levels": [{"charges": "0/-2", "above_valence_band_eV": 0.65, "below_conduction_band_eV": 0.0}], "formation_energy_with_fermi_level_at_valence_band_top_eV": {"0": 0.08, "-2": 1.38}, "formation_energy_with_fermi_level_in_mid_gap_eV": 0.08, "growth_for_these_energies": {"favours_the_defect": "most", "chemical_potentials_from_elements_at_0_K_eV": {"S": -0.52}, "in_equilibrium_with": ["the phases into which the crystal would decompose, in its place", "solid TaS₂ from the Materials Project", "solid Ta₂₇S₅₀ from the Materials Project"]}, "opposite_growth": {"chemical_potentials_from_elements_at_0_K_eV": {"S": -0.23}, "in_equilibrium_with": ["the phases into which the crystal would decompose, in its place", "solid TaS₂ from the Materials Project", "solid TaS₃ from the Materials Project"], "adds_to_formation_energy_eV": 0.29}}, "ground_state": {"method": "r²SCAN+rVV10", "program": "our DFT code", "energy_above_hull_meV_per_atom": 108, "magnetic_order": "none"}, "notes_on_the_results": {"notes": ["Aligned by the mean electrostatic potential, HSE06's valence-band top lies 0.13 eV below r²SCAN+rVV10's, and its conduction-band bottom 0.16 eV above r²SCAN+rVV10's, whose gap is 0.36 eV with the supercell's settings. These values leave out spin–orbit coupling, which narrows the ground state's gap by 0.02 eV. Unless it is said below, a deep level stays put while those edges move, so its depth changes by that edge's shift.", "The level (0/−2) is where those two charges cross, but the charge −1 may be stable between them, since its hole might trap itself in so polar a crystal, and no distortion that would trap it was calculated. The charge of 0 may not be stable at all, since the state at a charge of −1 may lie lower.", "At a charge of 0, its 2 nearest Sb (at first 2.48 Å away) move about 0.15 Å inwards, its nearest Ta (at first 2.75 Å away) moves about 0.35 Å outwards, and its 2 nearest S (at first 2.90 Å away) move about 0.1 Å inwards. At a charge of −2, its 2 nearest Sb (at first 2.48 Å away) move by up to 0.2 Å outwards and 0.7 Å inwards, its nearest Ta (at first 2.75 Å away) moves about 0.2 Å outwards, and its 2 nearest S (at first 2.90 Å away) move about 0.1 Å inwards.", "These energies put the crystal 108 meV per atom above its competing phases of other formulas, so it is taken as level with them, which narrows the chemical potentials' range or fixes them.", "These further numbers aren't settled. A state at a charge of −1 isn't counted, since a carrier might trap itself more deeply. If it is counted, then by r²SCAN+rVV10's own states, at 0, −1 and −2, the metastable (−1/−2) lies 0.19 eV below the conduction-band bottom. A carrier in a wide orbital is counted from its band edge there, and moves with it from r²SCAN to HSE06. The energy of so spread an electron depends on the cell. At its one k-point, the perfect crystal's lowest empty level lies 0.36 eV above the conduction-band bottom.", "No growth is in equilibrium with so unstable a crystal. Its own atoms' chemical potentials are on average 0.11 eV higher than those that are used, and one element's may be many times that, which would shift the formation energies, but not the levels.", "The level (0/−2) lies inside r²SCAN's own conduction band, and would leave the gap if it moved with that edge to HSE06's. The level (0/−2) lies so near the conduction-band bottom that the charge −2 may not be stable.", "The remaining notes are on the crystal's structure and ground state.", "In r²SCAN+rVV10, a gap as narrow as this crystal's is often half the real one, or less."]}, "run_times": {"this_property": ["Our DFT code, r²SCAN single point, 2 runs (11 atoms): 8 s (48 k-points) and 16 s (135 k-points) on 4 vCPUs (AMD EPYC).", "Our DFT code, r²SCAN single point with band energies (11 atoms, 81 k-points, bands at 102 k-points): 15 s on 16 vCPUs (AMD EPYC).", "Our DFT code, r²SCAN single point with band energies, 2 runs (11 atoms, 81 k-points): 17 s (bands at 4 k-points) and 24 s (bands at 41 k-points) on 4 vCPUs.", "Our DFT code, HSE06 single point with band energies (11 atoms, 81 k-points, bands at 7 k-points): 3.1 min on 16 vCPUs (Intel Xeon).", "Our DFT code, HSE06 single point (11 atoms, 81 k-points): 1.7 min on 16 vCPUs (Intel Xeon).", "Our DFT code, r²SCAN DFPT Γ-point phonons, permittivity and Born charges with their ground state (11 atoms, 135 k-points, further k-points of its own for the field's response): 3.1 min on 16 vCPUs (Intel Xeon).", "Our DFT code, r²SCAN DFPT Γ-point phonons with their ground state (11 atoms, 640 k-points): 7.6 min on 16 vCPUs (Intel Xeon).", "pydefect, finite-size charge corrections, 11 runs: 1 to 3 s each on 4 vCPUs (AMD EPYC), summing to 25 s.", "Its runs, timed or not, include those on the perfect crystal, and any on an element, but not those behind its hull of competing phases."]}}